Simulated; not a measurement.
{"formula": "MoSe1.5S0.5", "space_group": "P6_3/mmc", "property": "random alloy", "of": {"alloy": "Mo(Se1-xSx)2", "x": 0.25}, "method": {"name": "r²SCAN+rVV10 on a special quasirandom cell of 108 atoms, at 0 K and without the entropy of mixing; the gap is HSE06's without spin–orbit coupling, self-consistent on one k-point, plus what a dense mesh adds in the end members, and with degenerate band edges averaged", "program": "The DFT code, and icet 4.0 for the arrangement", "known_error": "In our tests on 150 semiconductors to which it gave 1 to 4 eV, HSE06 missed the measured gap by 0.3 eV on average, and was up to about 1 eV too narrow in ionic ones; in 15 alloys, mostly of tetrahedral semiconductors, its bowing was 0.2 eV off on average."}, "notes": ["The distances are means over each shared site's 3 nearest atoms.", "The formation energy is relative to bcc Mo, trigonal Se and orthorhombic S₈.", "Coordinates of k are in the reciprocal axes of the conventional cell."], "values": {"band_gap_eV": 1.41, "band_gap_with_spin_orbit_eV": 1.4, "gap_type": "indirect", "valence_top_at": "Γ", "conduction_bottom_at": "near k = (0.18, 0.18, 0)", "least_direct_gap_eV": 1.87, "gaps_to_the_conduction_edge_at_other_points_eV": {"K": 1.53}, "bowing_at_this_x_eV": 0.02, "end_members_gaps_in_this_structure_eV": {"MoSe2": 1.39, "MoS2": 1.47}, "mixing_energy_meV_per_atom": 1.4, "interaction_parameter_eV_per_shared_site": 0.011, "formation_energy_eV_per_atom": -0.813, "density_g_per_cm3": 6.36, "volume_Å3_per_atom": 20.06, "volume_above_vegards_law_percent": 0.4, "mean_nearest_neighbour_distances_Å": {"Mo–Se": 2.53, "Mo–S": 2.41}}, "structure": {"cell": {"a": 3.27, "c": 12.992}, "sites": [["Mo", "2c", "1/3", "2/3", 0.25], [{"Se": 0.75, "S": 0.25}, "4f", "1/3", "2/3", 0.6244]], "relaxed_in": "r²SCAN+rVV10", "starting_structure": "one between the relaxed MoSe2 and MoS2, both begun in the structure of MoSe2, which is a calculated one from the Materials Project"}, "ground_state": {"method": "r²SCAN+rVV10", "program": "dft", "energy_above_hull_meV_per_atom": 1}, "notes_on_the_results": {"notes": ["The structure is the supercell's average, in MoSe2's symmetry, and the atoms lie up to 0.16 Å from its sites. A learned potential took the relaxation's first steps, and DFT finished it.", "Another structure of this formula, one from the Materials Project in space group P3m1, lies 27 meV per atom above the crystal."]}, "run_times": {"this_property": ["r²SCAN+rVV10 single point, 5 runs (6 atoms): from 12 s (144 k-points) to 23 s (98 k-points, spin-polarised) on 4 vCPUs, summing to 85 s.", "r²SCAN+rVV10 relaxation, 7 runs (6 atoms): from 18 s (72 k-points, 4 steps) to 54 s (98 k-points, 10 steps) on 4 vCPUs, summing to 3.9 min.", "r²SCAN+rVV10 relaxation (108 atoms, 2×2×2 k-mesh, 6 steps): 37 min on 16 vCPUs (Intel Xeon).", "r²SCAN+rVV10 single point with band energies, 8 runs (6 atoms): from 7 s (300 k-points, bands at 8 k-points) to 14 s (300 k-points, bands at 97 k-points) on 4 vCPUs, summing to 73 s.", "r²SCAN+rVV10 single point with band energies (108 atoms, 1 k-point, bands at 5 k-points): 11 min on 16 vCPUs (Intel Xeon).", "The learned potential PET-MAD, first guess at the structure, which DFT may not use (6 atoms): 11 s on 4 vCPUs (Intel Xeon).", "The learned potential PET-MAD, relaxations of the shaken end members, with the choice of their supercell (108 atoms): 34 s on 4 vCPUs (Intel Xeon).", "HSE06 single point with band energies, 4 runs (6 atoms, bands at 3 k-points): from 20 s (18 k-points) to 64 s (128 k-points) on 16 vCPUs, summing to 2.5 min.", "icet and the learned potential PET-MAD, search for a special quasirandom structure, and its relaxation to start DFT from (108 atoms): 40 s on 4 vCPUs (Intel Xeon).", "r²SCAN+rVV10+SOC single point with band energies, 2 runs (6 atoms, 18 k-points, bands at 3 k-points): 21 to 45 s each on 4 vCPUs.", "HSE06 single point with unfolded bands (108 atoms, 1 k-point, bands at 3 k-points): 40 min on 32 vCPUs (AMD EPYC).", "Together these used 35 vCPU-hours.", "Its runs, timed or not, include those on its pure end members."]}}